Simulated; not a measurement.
{"property": "XPS core-level shifts at a defect", "host": "zinc-blende GaAs", "formula": "GaAs", "space_group": "F-43m", "defect": "Be on a site of Ga next to a vacancy of As", "symbol": "Be_Ga–v_As(0)", "charge": 0, "series": ["Core-level shifts of Be in zinc-blende GaAs", "Core-level shifts of the host's atoms around a guest on a site of Ga next to a vacancy of As in zinc-blende GaAs"], "method": "Every value is calculated by DFT, and not measured, in the plane-wave PAW program VASP 6.6.1. The cell has 216 sites, on a lattice from r²SCAN in our DFT code, with one mean-value k-point, a cutoff of 410 eV, a finer grid for the density than usual and the PAW files As_GW, Be_GW and Ga_GW. The Ga that gets a hole has Ga_d_GW instead, whose d shell is in the valence, both with the hole and without, but not in the relaxation or the table of atoms. The start is the lowest state of this charge in an earlier search of many sites, shapes and spins, in r²SCAN and HSE06. Its relaxation is in the meta-GGA r²SCAN, as a closed shell. That state's bonds, charges and core levels are used to choose at most three atoms, within 5.5 Å of the defect. On that structure, r²SCAN, the screened hybrid HSE06 and the GGA PBEsol give each one's binding energy as the difference of two total energies (ΔSCF), without and with a whole core hole. Its electron leaves the cell, the valence electrons relax, and the atoms and the other core electrons are held. The hole has no spin, and there is no spin–orbit coupling. Such an energy holds a constant of the PAW file, so only its shift is given, from a reference in the same supercell. Our own code aligns each cell with the perfect one by its far atoms' core levels, and takes out the potential of a charged defect's images, as Kumagai and Oba's point charges (Phys. Rev. B 89, 195205) in the crystal's calculated static permittivity. Bader charges are from critic2, with the smooth valence density summed in the whole density's basins, so they can differ from all-electron ones. The warm-ups start from neutral atoms' density, which in a charged cell draws a harmless warning from VASP's mixer (BRMIX).", "definitions": "A positive shift is to a higher binding energy. It's that between two peaks of one sample, with one Fermi level, in the limit of few defects. A defect that moves the Fermi level also moves all the peaks together, which isn't counted. A charged defect's own potential is counted, with no screening by free carriers or by a nearby defect of the other sign. The initial-state part is from the Kohn–Sham core level in the ground state, and the screening part is the rest, which is negative where the electrons screen the hole better than at the reference. The final state is the one that an SCF with a closed shell reached, and there are no satellites, widths or intensities. Few atoms lie beside a dilute defect, so a shift doesn't show that its peak could be seen. A small v is a vacancy.", "lab_check": "This method missed its lab check, whose mark was a mean miss of 25%. On 36 shifts of a host's atom with one or two known bonds changed, r²SCAN's mean miss was 0.63 eV, or 56% of the measured shifts' mean size (59% in HSE06 and 52% in PBEsol). Of the 34 that were measured at 0.3 eV or more, it gave 33 the right sign and 1 almost no shift, but it gave the smaller shift of Si–H in silicon the wrong sign. All are lines of O, C, Si, Ge or As, so no metal's line was checked, and none was measured at a lone defect in a bulk crystal. They are of the same bond at a surface, at an interface or in a film, where its strain, screening and charge differ. Our shift was too large in 13 of the 14 where our defect was charged (mostly O–H), and too small in 15 of the 22 where it was neutral. On 6 shifts between two forms of a guest, mostly in heavily doped or implanted samples, r²SCAN's mean miss was 2.55 eV (89%), with every sign right. Most of that miss is from two shifts in SiO₂ between forms of opposite charge, which it made about 2.5 times too large.", "known_error": "In our tests in r²SCAN, a cell about twice as large moved 35 shifts at 16 charged defects by a mean 0.02 eV (1.5% of their mean size) and at most 0.08, and 12 shifts at 6 neutral ones by a mean 0.04 eV (6%) and at most 0.15, at a deep defect in silicon. A cutoff of 600 eV with harder PAW files for the light elements moved 20 shifts by a mean 0.01 eV (0.7%). Like atoms' core levels in the perfect cells differ by up to 0.04 eV, and mostly by under 0.01, so a shift of under 0.1 eV means little. Searching 61 defects again, with three times the random moves, found a lower state at 7 of their 183 stable charges (4%).", "notes": ["Any electrons in the empty site are counted in its neighbours' Bader charges, and can be shared out unevenly among like atoms, so only their sum is reliable.", "With one k-point, atoms that should be alike beside a deep defect in silicon can differ in their places and shifts, and the most shifted of them is the one given. This host's narrow gap probably gives it the same error.", "For Be 1s, r²SCAN's initial-state shifts are rough, and so are its screening parts. The whole shifts aren't affected.", "This PAW file for As freezes the shallow 3d shell that holds the hole, which can put its shifts off, above all beside O or F. "], "lines": [{"line": "Be 1s", "atom": "Be1", "which": "the defect's own Be", "neighbours_in_r²SCAN": "3 As at 2.21 Å", "Bader_charge_in_r²SCAN_e": 1.55, "against": "the line of Be_Ga(-1) in the same crystal", "note": "With the hole in the reference the far atoms feel only part of the charge that they do of a hole in the perfect crystal (69% in PBEsol). So some charge may have fallen towards that hole, or another final state may lie close by, and this shift is less sure.", "shift_eV": {"r²SCAN": 0.73, "HSE06": 0.78, "PBEsol": 0.68}, "agreement_between_methods": "The three methods agree on the sign. They span 0.10 eV, or 14% of their mean size.", "alignment_and_images_included_in_r²SCAN_eV": 0.12, "reference_sites_in_r²SCAN": [{"neighbours": "4 As at 2.29 to 2.30 Å", "Bader_charge_e": 1.54}]}, {"line": "As 3d", "atom": "As6", "which": "the As whose bonds the defect changes most, or one of several such, which is on or near a site of its own, 2.2 Å from the nearest part of the defect", "neighbours_in_r²SCAN": "1 Be at 2.21 Å and 3 Ga at 2.45 to 2.46 Å", "Bader_charge_in_r²SCAN_e": -1.03, "against": "the line of As in the perfect crystal", "shift_eV": {"r²SCAN": -0.17, "HSE06": -0.17, "PBEsol": -0.16}, "agreement_between_methods": "The three methods agree on the sign. They span 0.01 eV, or 6% of their mean size.", "parts_in_r²SCAN_eV": {"initial_state": -0.25, "screening": 0.08}, "alignment_and_images_included_in_r²SCAN_eV": -0.07, "reference_sites_in_r²SCAN": [{"neighbours": "4 Ga at 2.45 Å", "Bader_charge_e": -0.67}]}, {"line": "Ga 2p", "atom": "Ga3", "which": "the Ga whose bonds the defect changes most, or one of several such, which is on or near a site of its own, 2.0 Å from the nearest part of the defect", "neighbours_in_r²SCAN": "3 As at 2.50 to 2.62 Å and 1 Ga at 2.94 Å", "Bader_charge_in_r²SCAN_e": 0.44, "against": "the line of Ga in the perfect crystal", "shift_eV": {"r²SCAN": -0.18, "HSE06": -0.13, "PBEsol": -0.18}, "agreement_between_methods": "The three methods agree on the sign. They span 0.05 eV, or 31% of their mean size.", "parts_in_r²SCAN_eV": {"initial_state": -0.06, "screening": -0.12}, "alignment_and_images_included_in_r²SCAN_eV": -0.07, "reference_sites_in_r²SCAN": [{"neighbours": "4 As at 2.45 Å", "Bader_charge_e": 0.67}]}], "structure_in_r²SCAN": {"shape": "One Be lies 0.53 Å from a 4-fold site of Ga, with 3 As at 2.21 Å. A 4-fold site of As is empty, 2.98 Å from the Be.", "largest_force_eV_per_Å": 0.02, "triplet_above_the_closed_shell_at_this_structure_and_k_point_eV": 1.44, "references": {"Be_Ga(-1)": "One Be lies on a 4-fold site of Ga, with 4 As at 2.29 to 2.30 Å."}, "primitive_cell_Å": ["2.8340 -2.8341 0.0000", "-2.8340 0.0000 -2.8340", "2.8340 2.8341 0.0000"], "supercell_matrix": [[3, 6, 3], [3, 0, 3], [3, 0, -3]], "nearest_image_Å": 17}, "run_times": ["r²SCAN relaxation in VASP, with core levels and a triplet's single point, 2 runs (215 to 216 atoms): 1,097 to 1,438 s each on 16 vCPUs (AMD EPYC).", "r²SCAN relaxation of the perfect cell in VASP, with core levels (216 atoms): 655 s on 16 vCPUs (AMD EPYC).", "r²SCAN single point in VASP, and its Bader charges in critic2, 3 runs (215 to 216 atoms): 601 to 1,088 s each on 16 vCPUs (AMD EPYC, Intel Xeon).", "r²SCAN single points without a core hole and with each, in VASP, from a semilocal warm-up, 5 runs (215 to 216 atoms): 730 to 2,129 s each on 16 vCPUs (AMD EPYC, Intel Xeon).", "HSE06 single point without a core hole, in VASP, from a semilocal warm-up, 5 runs (215 to 216 atoms): 1,531 to 2,547 s each on 16 vCPUs (AMD EPYC).", "HSE06 single point with a core hole, in VASP, from a semilocal warm-up, 6 runs (215 to 216 atoms): 1,613 to 3,152 s each on 16 vCPUs (AMD EPYC, Intel Xeon).", "PBEsol single points without a core hole and with each, in VASP, from a semilocal warm-up, 5 runs (215 to 216 atoms): 420 to 926 s each on 16 vCPUs (AMD EPYC).", "PBEsol single point without a core hole, in VASP, from a semilocal warm-up (216 atoms): 140 s on 16 vCPUs (Intel Xeon)."]}